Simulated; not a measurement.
{"formula": "FrTlF2", "space_group": "C2/m", "property": "refractive index and optical absorption", "method": {"name": "r²SCAN by independent particles, moved to HSE06's gap, without excitons, local fields, phonons or spin–orbit coupling", "program": "our DFT code", "known_error": "In our tests on 54 crystals with direct gaps over 1.2 eV, it missed the refractive index measured below the gap by 3% on average, while Abbe numbers were about a quarter too high, and absorption near the edge was often only half the measured."}, "notes": ["If p, d or f levels of Tl form a band edge, spin–orbit coupling mixes them, which can brighten a weak or forbidden transition, though not one that parity forbids, and can shrink the spread between polarisations.", "The onsets rest on HSE06's gap, which is too narrow in such halides, and leave out excitons, which lower a real edge and so take back part of that error. In our tests on five, that gap lay from 1.5 eV under the measured edge of absorption to 0.3 above it.", "In our tests on five halides of Tl or Pb, HSE06's gap with the coupling was 0.4 to 1.0 eV narrower than the measured one.", "Coordinates of k are in the reciprocal axes of the conventional cell.", "The remaining notes are on the crystal's structure and ground state.", "Nearly all the compounds of Fr from which the hull is built are copies of like elements' compounds, so a missing competing phase is likelier than usual.", "Without spin–orbit coupling, the gap in r²SCAN of a halide of Tl or Pb is typically about 10% too narrow.", "With spin–orbit coupling a gap in r²SCAN is usually too narrow, so it needn't be nearer the real one than the gap without."], "caution": "Some of these results are doubtful; see the notes after them.", "values": {"refractive_index_at_long_wavelengths": 1.76, "electronic_permittivity": 3.1, "refractive_index_at_589_nm": 1.8, "refractive_index_at_589_nm_by_polarisation": {"at 41° from c": 1.79, "along b": 1.8, "at 14° from a": 1.81}, "birefringence_at_long_wavelengths": 0.016, "birefringence_at_589_nm": 0.02, "abbe_number": 28, "onset_of_direct_absorption_at_1_per_μm_eV": 4.8, "onset_above_band_gap_eV": 0.13, "onset_of_direct_absorption_at_10_per_μm_eV": 5.17, "direct_absorption_at_589_nm_per_μm": 0, "efficiency_of_an_ideal_solar_cell_0.5_μm_thick_by_direct_absorption_percent": 0.0}, "structure": {"cell": {"a": 13.565, "b": 5.528, "c": 6.355, "beta": 117.13}, "sites": [["Fr", "4i", 0.1124, 0, 0.3614], ["Tl", "4i", 0.3597, 0, 0.0923], ["F", "4i", 0.1568, 0, 0.8948], ["F", "4i", 0.3469, 0, 0.4459]], "relaxed_in": "r²SCAN", "starting_structure": "a guess, made by putting other elements into another crystal's structure, with its cell estimated from like compounds, by learned potentials and a fit to DFT's volumes"}, "ground_state": {"method": "r²SCAN", "program": "our DFT code", "energy_above_hull_meV_per_atom": 10, "magnetic_order": "none"}, "repeats": [{"of": "an absorption spectrum", "report": ["Optical spectrum by independent particles, in VASP with r²SCAN, on the structure that r²SCAN relaxed in our DFT code, without excitons, local fields, phonons or spin–orbit coupling. It takes from our DFT code what the highest bands add to ε₁. VASP's own direct gap at our DFT code's k-point is 4.20 eV, against 4.20 in our DFT code. VASP's spectrum is moved to the first run's gaps in HSE06, which weren't repeated here. VASP's usual k-meshes left some of the spectrum's values unsettled, so they are all from a denser run.", "It gives: Kane energy of the transition across the least direct gap, 0.95 eV; photon energy at which absorption reaches 1 per μm, 4.84 eV; height of the onset of absorption above the band gap, 0.17 eV; absorption coefficient at 589 nm, 0.00 per μm; spread of the onset of absorption between polarisations, 0.29 eV; refractive index at 589 nm, 1.80; birefringence at 589 nm, 0.019; electronic permittivity by independent particles, 3.10; Abbe number, 28.1; long-wave birefringence by independent particles, 0.015; limiting solar efficiency of a film 500 nm thick, 0.0%."]}], "notes_on_the_results": {"notes": ["Every transition is moved up by 0.57 eV, which makes the least direct gap 4.77 eV, as in HSE06. The band gap in HSE06 is 4.67 eV, and without phonons nothing is absorbed between the two.", "The transition across r²SCAN's least direct gap, at a point near k = (0, 0.47, 0), is weak: its Kane energy 2|p|²/m is 0.96 eV, as a mean over polarisations. The first transition at that point whose mean Kane energy is 1 eV or more lies 0.44 eV higher.", "Some polarisation reaches 1 per μm at 4.77 eV, and at 5.11 eV all of them do, a spread of 0.34 eV. The first polarisation lies at 16° from a and the last nearly perpendicular to the ab plane, 83° apart.", "Up to 12 eV, the mean ε₂, smoothed by 0.1 eV, has peaks of 3.7 at 5.8 eV, 3.5 at 7.1 eV and 2.4 at 10.4 eV.", "Spin–orbit coupling, which is left out, narrows the least direct gap by 0.14 eV, and may move the onsets by as much."]}, "run_times": {"this_property": ["Our DFT code, HSE06 single point with band energies (8 atoms, 36 k-points, bands at 4 k-points): 11 s on 16 vCPUs (AMD EPYC).", "Our DFT code, r²SCAN single point with independent-particle optics, 2 runs (8 atoms, 75 k-points): 21 s (1 k-point for the optics, 20 empty bands) and 5.4 min (39 empty bands, k·p interpolation between the k-points) on 4 vCPUs.", "Together these used 26 vCPU-minutes."]}}